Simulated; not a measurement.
{"formula": "Sc4ZrIn5", "space_group": "P4/mmm", "property": "optical response and colour of a metal", "method": {"name": "r²SCAN", "program": "dft", "known_error": "In our tests on 21 metals, its reflectance near 633 nm missed the measured one by 4 percentage points in the median, but by 19 to 28 in copper, TiN and AuAl₂, and in an earlier test by 38 in VN."}, "notes": ["The spectrum is that of independent particles, without local fields or spin–orbit coupling. The free electrons' damping isn't calculated, but taken as 0.1 eV. The transitions between bands are smeared by 0.1 eV, and their lifetimes, which would smooth peaks and dips, are left out.", "A reflectance is a flat surface's at normal incidence, and the colour is that of its mirror reflection in daylight. They and ε are means over polarisations. The film is free-standing and has that mean ε, and the sunlight is AM1.5G. The sphere is far smaller than the wavelength, and a value for a range is a mean over photon energy.", "These are the figures of the magnetic order that is given, and can change much with that order. The plasma energy and colour can be far off if the moments are false.", "The lowest plasmon is taken as the first energy at which ε₁ rises through zero with an ε₂ under 2, or under 5 if that zero is sharp. The strongest peak of energy loss can lie far higher. Over 8 eV ε₁ often grazes zero, so the plasmon can be many eV wide, and another zero could have counted. Its energy hasn't been tested against measurement.", "The remaining notes are on the crystal's structure and ground state.", "r²SCAN can give a metal moments that are too large, or that the real one lacks, and can choose the wrong order."], "caution": "The crystal's structure or ground state is in some doubt; see the notes after the results.", "values": {"unscreened_plasma_energy_of_free_electrons_eV": 3.5, "least_unscreened_plasma_energy_over_polarisations_eV": 2.06, "polarisation_of_plasmon_and_onset": "across c", "lowest_plasmon_eV": 13.35, "interband_onset_eV": null, "reflectance_percent": {"450 nm": 49, "550 nm": 47, "633 nm": 48, "650 nm": 48}, "permittivity_at_633_nm": {"ε1": 4.5, "ε2": 18}, "interband_ε2": {"0.5 eV": 47, "0.75 eV": 29, "1 eV": 24, "1.25 eV": 16, "1.5 eV": 15, "2 eV": 17, "3 eV": 15, "5 eV": 11}, "colour_CIELAB": {"L*": 75, "a*": 1, "b*": -1, "C*": 2}, "sunlight_absorbed_by_an_opaque_piece_percent": 48, "daylight_through_a_10_nm_film_percent": 26, "width_of_hyperbolic_range_eV": 0.0, "absorption_of_a_small_sphere_in_water_um2_per_um3": {"400 to 700 nm": 14, "700 to 1350 nm": 7.4}, "mean_interband_ε2_from_800_to_2500_nm": 24}, "structure": {"cell": {"a": 3.177, "c": 21.961}, "sites": [["Sc", "2g", 0, 0, 0.1994], ["Sc", "2g", 0, 0, 0.3998], ["Zr", "1a", 0, 0, 0], ["In", "1d", 0.5, 0.5, 0.5], ["In", "2h", 0.5, 0.5, 0.1003], ["In", "2h", 0.5, 0.5, 0.3]], "relaxed_in": "r²SCAN", "starting_structure": "a calculated one from the Alexandria database"}, "ground_state": {"method": "r²SCAN", "program": "dft", "energy_above_hull_meV_per_atom": 0, "magnetic_order": "antiferromagnetic", "kind_of_order_is_decided_in_this_method": false}, "notes_on_the_results": {"notes": ["The free electrons' plasma energy is 3.50 eV (4.0 across c and 2.1 along c). The plasmon is given for light polarised across c, where the crystal conducts best. That polarisation's ε₁ first rises through zero at 1.37 eV, but with an ε₂ of 16 that is too damped to count as a plasmon. The lowest zero that is sharp, or has little loss, is the plasmon at 13.35 eV.", "Up to 8 eV, the mean ε₂ of the transitions between bands has local peaks of 18 at 2.0 eV and 13 at 4.5 eV. For light polarised across c, the ε₂ of the transitions between bands is already over 1 at 0.3 eV, the lowest energy that is looked at, so no onset is given. A clear window, in which it stays under 1 just above the plasmon, is looked for only where the plasmon lies under 5 eV.", "At 633 nm, depending on the polarisation, it reflects 48% across c and 50% along c, a contrast of 3 points by the unrounded values.", "The absorption of a small sphere of it in water has no strong, clear peak between 0.5 and 5 eV, but rises to 44 μm² per μm³ by 5 eV. The sphere's plasmon needs ε₁ near −3.5 and a small ε₂.", "From 4.38 eV to 5.44 eV, ε₁ is negative for one polarisation and positive for another, and that is the widest of several such stretches. But to count as hyperbolic it has to be larger in size than ε₂ in both, and no such range is 0.05 eV wide. Within that stretch it comes nearest at 4.80 eV, where ε is −5.1 + 14i across c and 2.3 + 9.8i along c.", "The remaining notes are on the crystal's structure and ground state.", "The magnetic order is undecided, since the lowest states are too close to rank with confidence."]}, "run_times": {"this_property": ["r²SCAN single point with independent-particle optics (10 atoms, 484 k-points, 242-point k-mesh for the optics, 151 bands, k·p interpolation between the k-points, spin-polarised): 97 s on 16 vCPUs (AMD EPYC)."]}}